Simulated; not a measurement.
{"material": "Pnnm NiSb₂(010) on I4/mmm TiH₂(101)", "family": "joints between two conductors", "design": {"substrate": "TiH2", "film": "NiSb2", "fit": 1}, "method": "One abrupt interface between two stoichiometric slabs in vacuum, at 0 K, with the film strained to the substrate. Indices are on the axes of each space group's standard setting. Each crystal was relaxed beforehand in r²SCAN+rVV10 in VASP. The learned potential PET-MAD ranked its faces and endings, and with D3 chose the arrangement, and but for magnetic metals and some other magnets set the film's thinning and inner displacements and each slab's far face, which DFT holds as they are. r²SCAN+rVV10 in our DFT code (PAW, 480 eV, dipole correction) relaxed up to 6 Å on each side of the interface, and the same atoms of each slab alone, for up to three pairs of endings. The values are those of the pair with the highest work of separation less the cost of its two cuts, which is the potential's less what the bare slabs gain in DFT.", "check_against_measurements": {"summary": "The works were compared with published values for 30 pairs. The 6 pairs of solid elements, whose values rest on estimated surface energies, were 0.27 J/m² off (root mean square), but the 24 of a metal on a carbide, nitride or boride, mostly measured as liquid drops and then raised by 28% (the median by which the solid metals' calculated surface energies exceed their liquids' measured surface tensions), were 1.3 J/m² too high on average, and their differences hardly beat predicting none (1.15 against 1.26 J/m²). The work functions of 41 faces, nearly all of elements, were 0.31 eV off, and 0.11 eV too low on average. Works between other compounds, and the distance, are unchecked. About a fifth of the library was added after this comparison: most of its magnets, ordered alloys and semimetals, every crystal of over 24 atoms, and those with Pr, Nd or a noble gas.", "properties": {"work of separation": {"bar": "missed, with an error in a change of 1.18 J/m², against a bar of 0.45 and 1.44 for predicting no change", "least_change_taken_as_resolved": "1.45 J/m²"}, "contact potential": {"bar": "missed, with an error in a change of 0.41 eV, against a bar of 0.30 and 0.82 for predicting no change", "least_change_taken_as_resolved": "0.45 eV"}}}, "warnings": ["Nothing tests how far the two crystals would react in time, or whether this interface could be grown. Other faces, endings or oxygen contents can give very different values."], "substrate": {"formula": "TiH2", "space_group": "I4/mmm", "lattice_lengths_A": [3.194, 3.194, 4.168], "face": "(101)", "cells_in_the_ending": 1, "outer_planes_before_relaxing": "H, Ti at 0.6 Å, H at 1.3 Å, H at 2.5 Å", "on_the_relaxed_bare_face": "each element's outermost atom lies at a depth of 0.0 Å for H and 0.8 Å for Ti", "bare_work_function_eV": 4.14}, "film": {"formula": "NiSb2", "space_group": "Pnnm", "lattice_lengths_A": [5.172, 6.294, 3.848], "face": "(010)", "cells_in_the_ending": 1, "outer_planes_before_relaxing": "Sb, Ni at 0.9 Å, Sb at 1.8 Å", "on_the_relaxed_bare_face": "each element's outermost atom lies at a depth of 0.0 Å for Sb and 1.1 Å for Ni", "note": "The lattice lengths are the unstrained crystal's, and the bare levels the strained film's.", "bare_work_function_eV": 4.66}, "fit": "5 cells of NiSb₂(010) on 12 of TiH₂(101), with [102] along [11-1], in 100.6 Å² and 204 atoms; the film is strained by +1.7% and −0.6% in the plane and −0.2% along its normal", "values": {"work_of_separation_J_per_m2": 1.15, "shortest_distance_across_A": 2.34, "contact_potential_eV": 0.52}, "standard_errors": {}, "definitions": {"work_of_separation_J_per_m2": "The energy to part the interface into two relaxed slabs, with the film still strained.", "shortest_distance_across_A": "The shortest distance between an atom of the substrate and one of the film.", "contact_potential_eV": "The film's work function less the substrate's, on the bare faces that join."}, "search": ["the learned potential PET-MAD, with D3's dispersion, relaxed 32 placings, and has a work of separation of 1.23 J/m² for this one", "TiH₂ ends, before relaxing and in one cell of its face, in H, Ti at 0.6 Å, H at 1.3 Å, H at 2.5 Å", "NiSb₂ ends, before relaxing and in one cell of its face, in Sb, Ni at 0.9 Å, Sb at 1.8 Å"], "other_endings": [], "bonding": "shortest distance across 2.34 Å (Sb–H, the film's atom first); contacts within 1.17 times their covalent radii and 0.7 Å of both atoms' shortest: Sb–Ti 9.9 per nm² at 2.67–3.13 Å, Ni–Ti 1.0 per nm² at 3.25 Å", "structure": {"cell_A": [[-9.219, 0.0, 0.0], [2.58, -10.915, 0.0], [0.0, 0.0, 35.84]], "symbols": "H Ti H H Ti H H Ti H H Ti H H Ti H H Ti H H Ti H H Ti H H Ti H H Ti H H Ti H H Ti H H Ti H H Ti H H Ti H H Ti H H Ti H H Ti H H Ti H H Ti H H Ti H H Ti H H Ti H H Ti H H Ti H H Ti H H Ti H H Ti H H Ti H H Ti H H Ti H H Ti H H Ti H H Ti H H Ti H H Ti H H Ti H H Ti H H Ti H H Ti H H Ti H H Ti H H Ti H H Ti H H Ti H H Ti H H Ti H H Ti H Sb Ni Sb Sb Ni Sb Sb Ni Sb Sb Ni Sb Sb Ni Sb Sb Ni Sb Sb Ni Sb Sb Ni Sb Sb Ni Sb Sb Ni Sb Sb Ni Sb Sb Ni Sb Sb Ni Sb Sb Ni Sb Sb Ni Sb Sb Ni Sb Sb Ni Sb Sb Ni Sb Sb Ni Sb Sb Ni Sb", "substrate_atoms": 144, "positions_from_the_learned_potential_A": [[-4.47, -6.64, 7.01], [-5.98, -5.73, 7.79], [-3.02, -7.52, 8.38], [-6.04, -5.68, 9.63], [-3.09, -7.47, 10.29], [-4.62, -6.54, 10.91], [-3.15, -7.4, 12.18], [-4.68, -6.47, 12.76], [-6.23, -5.55, 13.43], [-4.71, -6.42, 14.65], [-4.82, -8.2, 15.32], [-3.28, -7.31, 15.93], [-5.88, -3.91, 7.01], [-7.39, -3.0, 7.79], [-4.44, -4.79, 8.38], [-7.45, -2.95, 9.63], [-4.5, -4.75, 10.29], [-6.03, -3.81, 10.91], [-4.59, -4.66, 12.18], [-6.12, -3.74, 12.82], [-7.64, -2.82, 13.51], [-6.15, -3.74, 14.75], [-6.29, -5.54, 15.3], [-4.73, -4.64, 15.93], [-7.29, -1.19, 7.01], [-8.8, -0.27, 7.79], [-5.85, -2.06, 8.38], [-8.87, -0.22, 9.63], [-5.91, -2.02, 10.29], [-7.45, -1.09, 10.91], [-5.99, -1.97, 12.18], [-7.54, -1.04, 12.77], [-9.05, -0.1, 13.4], [-7.59, -1.0, 14.66], [-7.65, -2.79, 15.48], [-6.09, -1.87, 15.5], [-1.39, -6.64, 7.01], [-2.9, -5.73, 7.79], [0.05, -7.52, 8.38], [-2.97, -5.68, 9.63], [-0.01, -7.47, 10.29], [-1.55, -6.54, 10.91], [-0.09, -7.43, 12.18], [-1.6, -6.48, 12.8], [-3.13, -5.54, 13.35], [-1.65, -6.46, 14.7], [-1.76, -8.25, 15.37], [-0.24, -7.3, 16.08], [-2.81, -3.91, 7.01], [-4.32, -3.0, 7.79], [-1.36, -4.79, 8.38], [-4.38, -2.95, 9.63], [-1.43, -4.75, 10.29], [-2.96, -3.81, 10.91], [-1.5, -4.68, 12.18], [-3.04, -3.74, 12.78], [-4.57, -2.82, 13.51], [-3.08, -3.69, 14.68], [-3.2, -5.51, 15.23], [-1.68, -4.56, 15.78], [-4.22, -1.19, 7.01], [-5.73, -0.27, 7.79], [-2.78, -2.06, 8.38], [-5.79, -0.22, 9.63], [-2.84, -2.02, 10.29], [-4.37, -1.09, 10.91], [-2.91, -1.95, 12.17], [-4.43, -1.03, 12.79], [-5.98, -0.11, 13.32], [-4.48, -1.03, 14.69], [-4.57, -2.82, 15.41], [-3.0, -1.91, 16.08], [-3.05, -9.37, 7.01], [-4.56, -8.45, 7.79], [-1.61, -10.25, 8.38], [-4.63, -8.41, 9.63], [-1.67, -10.2, 10.29], [-3.21, -9.27, 10.91], [-1.75, -10.15, 12.18], [-3.28, -9.2, 12.77], [-4.82, -8.26, 13.42], [-3.32, -9.11, 14.66], [-6.05, -0.02, 15.18], [-1.97, -10.07, 15.81], [-7.54, -6.64, 7.01], [0.17, -5.73, 7.79], [-6.1, -7.52, 8.38], [0.11, -5.68, 9.63], [-6.16, -7.47, 10.29], [1.53, -6.54, 10.91], [-6.25, -7.4, 12.19], [1.42, -6.48, 12.83], [-0.09, -5.54, 13.51], [1.3, -6.45, 14.76], [1.28, -8.31, 15.47], [-6.39, -7.35, 14.73], [0.27, -3.91, 7.01], [-1.24, -3.0, 7.79], [-7.51, -4.79, 8.38], [-1.31, -2.95, 9.63], [-7.57, -4.75, 10.29], [0.11, -3.81, 10.91], [-7.65, -4.7, 12.19], [0.05, -3.76, 12.81], [-1.48, -2.83, 13.41], [0.04, -3.72, 14.71], [-0.14, -5.52, 15.43], [-7.75, -4.64, 16.03], [-1.15, -1.19, 7.01], [-2.66, -0.27, 7.79], [0.3, -2.06, 8.38], [-2.72, -0.22, 9.63], [0.23, -2.02, 10.29], [-1.3, -1.09, 10.91], [0.14, -1.97, 12.18], [-1.39, -1.02, 12.78], [-2.9, -0.09, 13.44], [-1.42, -0.97, 14.66], [-1.5, -2.76, 15.29], [0.03, -1.75, 15.89], [0.02, -9.37, 7.01], [-1.49, -8.45, 7.79], [1.46, -10.25, 8.38], [-1.55, -8.41, 9.63], [1.4, -10.2, 10.29], [-0.13, -9.27, 10.91], [1.31, -10.14, 12.18], [-0.21, -9.21, 12.81], [-1.73, -8.28, 13.47], [-0.25, -9.2, 14.7], [-2.98, -0.12, 15.35], [1.21, -10.16, 15.87], [-6.13, -9.37, 7.01], [1.58, -8.45, 7.79], [-4.68, -10.25, 8.38], [1.52, -8.41, 9.63], [-4.75, -10.2, 10.29], [-6.28, -9.27, 10.91], [-4.84, -10.14, 12.17], [-6.38, -9.2, 12.78], [1.32, -8.29, 13.51], [-6.4, -9.18, 14.7], [-9.07, -0.02, 15.26], [-4.93, -10.02, 15.92], [-6.14, -4.36, 28.83], [-7.05, -6.45, 27.74], [-4.57, -6.67, 27.23], [-7.71, -5.41, 25.63], [-4.06, -7.49, 24.79], [-6.46, -7.37, 23.94], [-6.31, -4.09, 22.54], [-7.06, -6.4, 21.67], [-4.66, -6.52, 20.89], [-7.62, -5.45, 19.36], [-4.09, -7.55, 18.7], [-6.34, -7.38, 17.62], [-6.44, -10.91, 28.83], [-0.71, -2.08, 27.74], [-7.45, -2.3, 27.23], [-1.36, -1.04, 25.63], [-6.93, -3.12, 24.79], [-0.12, -3.0, 23.94], [-6.61, -10.65, 22.54], [-0.73, -2.01, 21.64], [-7.54, -2.17, 20.8], [-1.3, -1.06, 19.29], [-6.9, -3.15, 18.54], [-0.12, -3.29, 17.77], [-0.09, -6.55, 28.83], [-1.0, -8.63, 27.74], [1.47, -8.85, 27.23], [-1.66, -7.59, 25.63], [1.99, -9.67, 24.79], [-0.41, -9.55, 23.94], [-0.24, -6.31, 22.57], [-1.03, -8.61, 21.67], [1.38, -8.7, 20.84], [-1.68, -7.67, 19.39], [2.01, -9.61, 18.59], [-0.35, -9.59, 17.77], [-2.97, -2.18, 28.83], [-3.88, -4.26, 27.74], [-1.4, -4.48, 27.23], [-4.54, -3.23, 25.63], [-0.88, -5.3, 24.79], [-3.29, -5.19, 23.94], [-3.13, -1.9, 22.54], [-3.91, -4.2, 21.67], [-1.49, -4.33, 20.92], [-4.5, -3.25, 19.33], [-0.82, -5.41, 18.79], [-3.14, -5.34, 17.93], [-3.27, -8.73, 28.83], [-4.18, -10.81, 27.74], [-4.28, -0.12, 27.23], [-4.83, -9.78, 25.63], [-3.76, -0.94, 24.79], [-6.16, -0.82, 23.94], [-3.42, -8.49, 22.57], [-4.21, -10.78, 21.66], [-1.8, -10.91, 20.81], [-4.85, -9.83, 19.39], [-3.73, -0.96, 18.58], [-6.16, -0.9, 17.76]], "relaxed_positions_A": [[-4.47, -6.64, 7.01], [-5.98, -5.73, 7.79], [-3.02, -7.52, 8.38], [-6.04, -5.68, 9.63], [-3.09, -7.47, 10.29], [-4.62, -6.54, 10.91], [-3.18, -7.39, 12.19], [-4.73, -6.45, 12.78], [-6.28, -5.56, 13.47], [-4.77, -6.41, 14.74], [-4.89, -8.21, 15.37], [-3.34, -7.3, 16.02], [-5.88, -3.91, 7.01], [-7.39, -3.0, 7.79], [-4.44, -4.79, 8.38], [-7.45, -2.95, 9.63], [-4.5, -4.75, 10.29], [-6.03, -3.81, 10.91], [-4.61, -4.66, 12.18], [-6.16, -3.74, 12.83], [-7.66, -2.81, 13.52], [-6.21, -3.7, 14.77], [-6.34, -5.5, 15.34], [-4.78, -4.59, 16.02], [-7.29, -1.19, 7.01], [-8.8, -0.27, 7.79], [-5.85, -2.06, 8.38], [-8.87, -0.22, 9.63], [-5.91, -2.02, 10.29], [-7.45, -1.09, 10.91], [-6.01, -1.96, 12.19], [-7.56, -1.03, 12.78], [-9.09, -0.09, 13.41], [-7.63, -1.0, 14.71], [-7.7, -2.76, 15.53], [-6.12, -1.85, 15.69], [-1.39, -6.64, 7.01], [-2.9, -5.73, 7.79], [0.05, -7.52, 8.38], [-2.97, -5.68, 9.63], [-0.01, -7.47, 10.29], [-1.55, -6.54, 10.91], [-0.12, -7.42, 12.2], [-1.63, -6.46, 12.83], [-3.17, -5.54, 13.39], [-1.69, -6.42, 14.78], [-1.83, -8.23, 15.41], [-0.3, -7.28, 16.17], [-2.81, -3.91, 7.01], [-4.32, -3.0, 7.79], [-1.36, -4.79, 8.38], [-4.38, -2.95, 9.63], [-1.43, -4.75, 10.29], [-2.96, -3.81, 10.91], [-1.51, -4.67, 12.19], [-3.06, -3.74, 12.8], [-4.6, -2.81, 13.47], [-3.09, -3.68, 14.71], [-3.26, -5.47, 15.31], [-1.74, -4.52, 15.87], [-4.22, -1.19, 7.01], [-5.73, -0.27, 7.79], [-2.78, -2.06, 8.38], [-5.79, -0.22, 9.63], [-2.84, -2.02, 10.29], [-4.37, -1.09, 10.91], [-2.94, -1.95, 12.18], [-4.47, -1.01, 12.81], [-6.0, -0.09, 13.38], [-4.55, -0.99, 14.73], [-4.62, -2.81, 15.36], [-3.08, -1.89, 16.14], [-3.05, -9.37, 7.01], [-4.56, -8.45, 7.79], [-1.61, -10.25, 8.38], [-4.63, -8.41, 9.63], [-1.67, -10.2, 10.29], [-3.21, -9.27, 10.91], [-1.77, -10.12, 12.19], [-3.33, -9.18, 12.8], [-4.86, -8.24, 13.45], [-3.37, -9.12, 14.71], [-6.12, -0.0, 15.26], [-2.05, -10.04, 15.96], [-7.54, -6.64, 7.01], [0.17, -5.73, 7.79], [-6.1, -7.52, 8.38], [0.11, -5.68, 9.63], [-6.16, -7.47, 10.29], [1.53, -6.54, 10.91], [-6.29, -7.39, 12.2], [1.37, -6.46, 12.83], [-0.12, -5.53, 13.55], [1.27, -6.42, 14.82], [1.22, -8.27, 15.5], [-6.43, -7.33, 14.94], [0.27, -3.91, 7.01], [-1.24, -3.0, 7.79], [-7.51, -4.79, 8.38], [-1.31, -2.95, 9.63], [-7.57, -4.75, 10.29], [0.11, -3.81, 10.91], [-7.68, -4.68, 12.2], [0.03, -3.75, 12.85], [-1.5, -2.81, 13.46], [-0.01, -3.68, 14.76], [-0.2, -5.47, 15.52], [-7.78, -4.61, 16.1], [-1.15, -1.19, 7.01], [-2.66, -0.27, 7.79], [0.3, -2.06, 8.38], [-2.72, -0.22, 9.63], [0.23, -2.02, 10.29], [-1.3, -1.09, 10.91], [0.12, -1.96, 12.19], [-1.42, -1.01, 12.8], [-2.94, -0.08, 13.47], [-1.48, -0.94, 14.72], [-1.55, -2.71, 15.34], [-0.03, -1.71, 15.97], [0.02, -9.37, 7.01], [-1.49, -8.45, 7.79], [1.46, -10.25, 8.38], [-1.55, -8.41, 9.63], [1.4, -10.2, 10.29], [-0.13, -9.27, 10.91], [1.28, -10.13, 12.19], [-0.24, -9.2, 12.84], [-1.76, -8.26, 13.5], [-0.31, -9.18, 14.75], [-3.05, -0.07, 15.42], [1.18, -10.14, 15.95], [-6.13, -9.37, 7.01], [1.58, -8.45, 7.79], [-4.68, -10.25, 8.38], [1.52, -8.41, 9.63], [-4.75, -10.2, 10.29], [-6.28, -9.27, 10.91], [-4.86, -10.13, 12.18], [-6.41, -9.19, 12.8], [1.3, -8.26, 13.53], [-6.46, -9.15, 14.75], [-9.12, -0.01, 15.26], [-4.99, -10.01, 16.03], [-6.12, -4.38, 28.94], [-7.03, -6.46, 27.85], [-4.55, -6.68, 27.33], [-7.68, -5.43, 25.74], [-4.03, -7.5, 24.9], [-6.44, -7.39, 24.04], [-6.31, -4.07, 22.64], [-7.06, -6.38, 21.81], [-4.68, -6.51, 20.95], [-7.62, -5.47, 19.48], [-4.09, -7.54, 18.77], [-6.39, -7.39, 17.66], [-6.41, -10.93, 28.94], [-0.69, -2.1, 27.85], [-7.43, -2.32, 27.33], [-1.34, -1.06, 25.74], [-6.91, -3.14, 24.9], [-0.09, -3.02, 24.04], [-6.61, -10.63, 22.63], [-0.72, -2.02, 21.76], [-7.55, -2.14, 20.9], [-1.28, -1.09, 19.36], [-6.89, -3.14, 18.66], [-0.06, -3.34, 17.81], [-0.07, -6.56, 28.94], [-0.98, -8.64, 27.85], [1.5, -8.86, 27.33], [-1.64, -7.61, 25.74], [2.01, -9.69, 24.9], [-0.39, -9.57, 24.04], [-0.25, -6.29, 22.67], [-1.03, -8.6, 21.79], [1.38, -8.67, 20.94], [-1.68, -7.68, 19.49], [2.01, -9.61, 18.72], [-0.32, -9.61, 17.85], [-2.95, -2.2, 28.94], [-3.86, -4.28, 27.85], [-1.38, -4.5, 27.33], [-4.51, -3.24, 25.74], [-0.86, -5.32, 24.9], [-3.27, -5.2, 24.04], [-3.12, -1.89, 22.63], [-3.91, -4.2, 21.79], [-1.5, -4.33, 20.99], [-4.49, -3.26, 19.45], [-0.81, -5.42, 18.87], [-3.12, -5.33, 17.97], [-3.24, -8.75, 28.94], [-4.15, -10.83, 27.85], [-4.26, -0.13, 27.33], [-4.81, -9.79, 25.74], [-3.74, -0.95, 24.9], [-6.14, -0.84, 24.04], [-3.42, -8.46, 22.65], [-4.2, -10.77, 21.8], [-1.81, -10.89, 20.9], [-4.84, -9.82, 19.54], [-3.75, -0.96, 18.68], [-6.17, -0.88, 17.82]], "largest_force_eV_per_A": 0.029}, "run_times": ["structure search with the learned potential PET-MAD and D3 (204 atoms): 321 s on 16 vCPUs (Intel Xeon).", "r²SCAN+rVV10 relaxation of a slab in our DFT code, 3 runs (60 to 204 atoms): 56 to 281 s each on 16 vCPUs (AMD EPYC, Intel Xeon).", "r²SCAN+rVV10 single point of a slab in our DFT code, 3 runs (60 to 204 atoms): 105 to 414 s each on 16 vCPUs (AMD EPYC, Intel Xeon)."]}